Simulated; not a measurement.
{"formula": "Zr3IrAl3Si2", "space_group": "P-62m", "property": "plasma frequency and Fermi velocity", "method": {"name": "r²SCAN", "program": "The DFT code and BoltzTraP2 26.3.1", "known_error": "In our tests on 28 metals, its plasma frequencies missed the measured ones by 13% in the median and were mostly too high, most of all in the magnets Fe and FeSn, at 1.7 and 2.6 times the measured."}, "notes": ["BoltzTraP2 interpolated the bands from 126 irreducible k-points. The sums over the Fermi surface are at 300 K, without spin–orbit coupling. The plasma frequency is Drude's, unscreened. All electrons are taken to have one mean free path λ, which isn't calculated. Correlations that make electrons heavier are left out."], "structure": {"cell": {"a": 6.625, "c": 4.001}, "sites": [["Zr", "3f", 0.4253, 0, 0], ["Ir", "1a", 0, 0, 0], ["Al", "3g", 0.7604, 0, 0.5], ["Si", "2d", "1/3", "2/3", 0.5]], "relaxed_in": "r²SCAN", "starting_structure": "a calculated one from the Alexandria database"}, "values": {"plasma_frequency_eV": 2.72, "rms_fermi_velocity_1e5_m_per_s": 3.02, "resistivity_times_mean_free_path_1e-16_ohm_m2": 24.1, "lowest_plasma_frequency_eV": 1.85, "highest_plasma_frequency_eV": 3.06, "resistivity_times_mean_free_path_along_best_axis_1e-16_ohm_m2": 20.2, "resistivity_times_mean_free_path_along_worst_axis_1e-16_ohm_m2": 39.0}, "ground_state": {"method": "r²SCAN", "program": "dft", "energy_above_hull_meV_per_atom": 79, "magnetic_order": "none"}, "notes_on_the_results": {"notes": ["The plasma frequency is 3.06 eV in the ab plane and 1.85 along c, with a root mean square of 2.72. On their own k-mesh, these sums have 0.52 states per eV and atom at the Fermi level.", "The resistivity times λ is 20.2 × 10⁻¹⁶ Ω m² in the ab plane and 39.0 along c, with a harmonic mean of 24.1."]}, "run_times": {"this_property": ["r²SCAN single point with band energies, 2 runs (9 atoms, 360 k-points): 17 s (bands at 56 k-points) and 19 s (bands at 126 k-points) on 4 vCPUs (AMD EPYC).", "r²SCAN single point with band energies (9 atoms, 360 k-points, bands at 320 k-points): 11 s on 16 vCPUs (AMD EPYC).", "BoltzTraP2, band interpolation and Boltzmann transport, 2 runs (9 atoms, 4 bands): 5 s (56 irreducible k-points) and 5 s (126 irreducible k-points) on 4 vCPUs (AMD EPYC).", "Together these used 6.0 vCPU-minutes."]}}